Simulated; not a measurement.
{"molecule": "ZnH(iPr)", "what": "How hydrido(isopropyl)zinc ionises, takes up an electron and breaks into ions, in the gas", "formula": "C3H8Zn", "ligands": {"iPr": "isopropyl"}, "about": "Each species is calculated as one molecule in vacuum, in its lowest form found. Molecules are chosen to fill series, and some have never been made.", "series": ["The ions of MH(iPr), in the gas", "The ions of Zn(iPr)X, in the gas", "The ions of ZnHX, in the gas", "The ions of ZnH₂₋ₙ(iPr)ₙ, in the gas", "Ions by the loss of H from MH(iPr), in the gas", "Ions by the loss of X from Zn(iPr)X, in the gas", "Ions by the loss of H from ZnHX, in the gas", "Ions by the loss of iPr from MH(iPr), in the gas", "Ions by the loss of iPr from Zn(iPr)X, in the gas", "Ions by the loss of X from ZnHX, in the gas"], "method": {"program": "PySCF 2.15.1, with density fitting. Our own code converges most of its orbitals, by direct minimisation, moves the atoms, and does some of its sums in a faster order.", "structures": "Relaxed in ωB97X-D3(BJ) and def2-TZVP (def2-SVP on C and H past 12 atoms), with core potentials beyond Kr, and with diffuse s and p functions for an anion. Differences of its forces gave the harmonic vibrations. Hirshfeld's charges and spins rest on spherical, spin-restricted Hartree–Fock atoms in their ground configurations, with fractional fillings.", "search": "A neutral's shapes, conformers and spins were searched with the learned potential OrbMol-v2, and then with DFT. Each ion was relaxed in its likely spins, first in def2-SVP, from the neutral's structure, from forms that the potential proposed and, with up to 8 atoms, from stretched and bent ones. It's the lowest form that any start reached, even if its bonds changed. Other isomers weren't searched for, and may lie lower.", "energies": "Differences of single points on those structures, with all electrons and scalar relativity (X2C), in x2c-TZVPPall with diffuse s, p and d functions (on H, x2c-TZVPall with a diffuse s). Each electronic state is the lowest found in ωB97X-D3(BJ), and the other methods start from it. Open shells are unrestricted, and so is a singlet where that was found to lower it. The main method is ωB97M-V, whose VV10 term is added after convergence, and B2GP-PLYP is a double hybrid. Each species has the spin that is lowest in ωB97M-V, unless all three other functionals put another lower. PBE0, and r²SCAN more so, tend to spread a hole or an extra electron too widely, which makes such ions too stable. An anion counts only if it holds its electron, in ωB97M-V and at its own structure, since the energy of one that doesn't depends on the basis.", "CCSD(T)": "On BHandHLYP's determinant of the same state, in x2c-QZVPPall with diffuse s to f functions (on H, x2c-TZVPPall with diffuse s and p). The empty orbitals are cut to the natural ones with fillings over about 10⁻⁴, and MP2 adds the rest. The valence is correlated, with the outer core of groups 1 to 12 and the filled d shell of groups 13 and 14. It isn't extrapolated to a complete basis.", "shared_terms": "Every method's value includes the same spin–orbit shift, from two-component X2C with Boettger's screening, in a split-valence basis, with 30% exact and 70% non-collinear Slater exchange, whose spin part is scaled where a transition metal's spin would otherwise change. In tests that scaling itself lowered a state by up to 0.14 eV (2% of an ionisation energy), and which states had it isn't recorded. The shift can also miss much of a degenerate level's lowering, which matters most in small radicals of heavy metals. Adiabatic values and thresholds are for 0 K, with the same unscaled zero-point energies. Vertical ones have none. An affinity is positive where the anion lies below the neutral.", "neutrals_whose_search_was_refined_in_PBE0-D3(BJ)_in_dft": ["ZnH(iPr)", "Zn(iPr)", "ZnH", "iPr"]}, "checks_against_measurements": ["On 58 measured vertical ionisation energies of main-group molecules (all closed-shell, and mostly halides, hydrides and organics), ωB97M-V is off by a mean of 0.14 eV (1.3%), which passes the limit of 3% that was set beforehand, as do its trends. It had no case like this one, so this counts as unchecked.", "On 34 measured adiabatic ionisation energies of main-group molecules (mostly small hydrides, halides and alkyls, and none of Ga, In, Sn or Zn), ωB97M-V is off by a mean of 0.16 eV (1.6%), which passes the limit of 3% that was set beforehand, as do its trends. It had no case like this one, so this counts as unchecked.", "On 16 measured thresholds of dissociative ionisation (of halomethanes, three hydrides and three carbonyls), ωB97M-V is off by a mean of 0.25 eV (2.1%), which passes the limit of 3% that was set beforehand, as do its trends. It had no case like this one, so this counts as unchecked.", "Vertical affinities and the other thresholds have no check of their own."], "check_of_the_search": "120 of these molecules, of up to 25 atoms, were drawn at random and calculated again from other starts, with twice the search. Of 63 main-group ones, 59 kept their ionisation energies and adiabatic affinity within 0.05 eV (about 0.5% of an ionisation energy), and in 1 a value changed by over 0.2 eV or only one search found the ion. Of 57 with a transition metal, 54 kept their ionisation energies and adiabatic affinity within 0.05 eV (about 0.5% of an ionisation energy), and in none a value changed by over 0.2 eV or only one search found the ion.", "check_in_a_second_code": "Psi4 1.11 repeated ωB97M-V's single points for 56 small molecules drawn at random, from its own first guess and with no search for the electronic state. Of 99 adiabatic ionisation energies and affinities, 88 agree within 0.02 eV (about 0.2% of an ionisation energy, or 1% of an affinity), and 9 differ by over 0.1 eV. In 8 of those Psi4's total energies are the higher, as they would be if it stopped in a higher state. The median difference is 0.3 meV. ", "doubts": ["Some of these results are doubtful; see the notes after them."], "ionisation": {"vertical_ionisation_energy": {"eV": {"ωB97M-V": 8.98, "PBE0-D3(BJ)": 8.79, "r²SCAN-D4": 8.7, "B2GP-PLYP-D3(BJ)": 8.95, "CCSD(T)": 9.04}, "agreement": "They agree on its sign, and span 0.34 eV (4% of ωB97M-V's).", "of_which_eV": {"spin–orbit": 0.0}}, "adiabatic_ionisation_energy": {"eV": {"ωB97M-V": 8.3, "PBE0-D3(BJ)": 8.16, "r²SCAN-D4": 8.1, "B2GP-PLYP-D3(BJ)": 8.31, "CCSD(T)": 8.42}, "agreement": "They agree on its sign, and span 0.32 eV (4% of ωB97M-V's).", "of_which_eV": {"zero-point": -0.08, "spin–orbit": 0.0}}, "the_ion's_relaxation_from_the_neutral's_structure_in_ωB97M-V_eV": -0.59, "the_orbital_that_is_emptied_in_ωB97M-V": {"percent_on": {"C 2p": 56, "H 1s": 34, "beyond the free atoms' filled and partly filled shells": 4}, "rms_radius_Å": 1.9, "without_that_electron_it_is_a": "doublet"}}, "attachment": {"notes": ["At the neutral's structure, ZnH(iPr)⁻ isn't bound in these calculations, so no vertical affinity is given.", "The lowest form found of ZnH(iPr)⁻ doesn't hold its electron in ωB97M-V."]}, "breaking": {"a_threshold_is": "The least energy that an electron has to bring, for two parts at rest in their lowest forms. An ion can appear later than that, since no barrier or rate of breaking is calculated, and attachment happens only at the molecule's resonances, which aren't calculated either. A negative threshold means that the step gives out energy. To break a bond into neutrals or an ion pair, an electron usually has to excite the molecule first, which can take several eV more than the energy given. Only the breaks that are listed were calculated, and another, such as one within a ligand or the loss of H2 or HX, may need less.", "breaks": [{"parts": [{"species": "Zn(iPr)", "name": "isopropylzinc", "spins": {"Zn(iPr)": "doublet", "Zn(iPr)⁺": "singlet", "Zn(iPr)⁻": "singlet"}, "in_ωB97M-V_eV": {"adiabatic ionisation energy": 6.76, "adiabatic electron affinity": 0.8}}, {"species": "H", "name": "hydrogen atom", "spins": {"H": "doublet", "H⁺": "singlet", "H⁻": "singlet"}, "in_ωB97M-V_eV": {"adiabatic ionisation energy": 13.45, "adiabatic electron affinity": 0.76}}], "thresholds": [{"bond dissociation energy at 0 K": "ZnH(iPr) → Zn(iPr) + H", "eV": {"ωB97M-V": 3.28, "PBE0-D3(BJ)": 3.08, "r²SCAN-D4": 3.14, "B2GP-PLYP-D3(BJ)": 3.14, "CCSD(T)": 3.27}, "agreement": "They agree on its sign, and span 0.20 eV (6% of ωB97M-V's).", "of_which_eV": {"zero-point": -0.2, "spin–orbit": 0.0}}, {"dissociative ionisation": "e⁻ + ZnH(iPr) → Zn(iPr)⁺ + H + 2 e⁻", "eV": {"ωB97M-V": 10.04, "PBE0-D3(BJ)": 9.83, "r²SCAN-D4": 9.97, "B2GP-PLYP-D3(BJ)": 9.84, "CCSD(T)": 10.03}, "agreement": "They agree on its sign, and span 0.21 eV (2% of ωB97M-V's).", "of_which_eV": {"zero-point": -0.17, "spin–orbit": 0.0}, "dissociation_energy_of_ZnH(iPr)⁺_into_these_in_ωB97M-V_eV": 1.73}, {"dissociative ionisation": "e⁻ + ZnH(iPr) → Zn(iPr) + H⁺ + 2 e⁻", "eV": {"ωB97M-V": 16.73, "PBE0-D3(BJ)": 16.72, "r²SCAN-D4": 16.75, "B2GP-PLYP-D3(BJ)": 16.71, "CCSD(T)": 16.87}, "agreement": "They agree on its sign, and span 0.16 eV (1% of ωB97M-V's).", "of_which_eV": {"zero-point": -0.2, "spin–orbit": 0.0}, "dissociation_energy_of_ZnH(iPr)⁺_into_these_in_ωB97M-V_eV": 8.42}, {"dissociative attachment": "e⁻ + ZnH(iPr) → Zn(iPr)⁻ + H", "eV": {"ωB97M-V": 2.47, "PBE0-D3(BJ)": 2.36, "r²SCAN-D4": 2.44, "B2GP-PLYP-D3(BJ)": 2.39, "CCSD(T)": 2.43}, "agreement": "They agree on its sign, and span 0.11 eV (4% of ωB97M-V's).", "of_which_eV": {"zero-point": -0.25, "spin–orbit": 0.0}}, {"dissociative attachment": "e⁻ + ZnH(iPr) → Zn(iPr) + H⁻", "eV": {"ωB97M-V": 2.51, "PBE0-D3(BJ)": 2.5, "r²SCAN-D4": 2.46, "B2GP-PLYP-D3(BJ)": 2.63, "CCSD(T)": 2.55}, "agreement": "They agree on its sign, and span 0.17 eV (7% of ωB97M-V's).", "of_which_eV": {"zero-point": -0.2, "spin–orbit": 0.0}}, {"ion pair": "e⁻ + ZnH(iPr) → Zn(iPr)⁺ + H⁻ + e⁻", "eV": {"ωB97M-V": 9.27, "PBE0-D3(BJ)": 9.24, "r²SCAN-D4": 9.3, "B2GP-PLYP-D3(BJ)": 9.33, "CCSD(T)": 9.3}, "agreement": "They agree on its sign, and span 0.09 eV (1% of ωB97M-V's).", "of_which_eV": {"zero-point": -0.17, "spin–orbit": 0.0}}]}, {"parts": [{"species": "ZnH", "name": "zinc monohydride", "spins": {"ZnH": "doublet", "ZnH⁺": "singlet", "ZnH⁻": "singlet"}, "in_ωB97M-V_eV": {"adiabatic ionisation energy": 7.82, "adiabatic electron affinity": 0.82}}, {"species": "iPr", "name": "isopropyl radical", "spins": {"iPr": "doublet", "iPr⁺": "singlet", "iPr⁻": "singlet"}, "in_ωB97M-V_eV": {"adiabatic ionisation energy": 7.24, "adiabatic electron affinity": -0.29}}], "thresholds": [{"bond dissociation energy at 0 K": "ZnH(iPr) → ZnH + iPr", "eV": {"ωB97M-V": 2.64, "PBE0-D3(BJ)": 2.48, "r²SCAN-D4": 2.39, "B2GP-PLYP-D3(BJ)": 2.63, "CCSD(T)": 2.86}, "agreement": "They agree on its sign, and span 0.47 eV (18% of ωB97M-V's).", "of_which_eV": {"zero-point": -0.2, "spin–orbit": 0.0}}, {"dissociative ionisation": "e⁻ + ZnH(iPr) → ZnH⁺ + iPr + 2 e⁻", "eV": {"ωB97M-V": 10.46, "PBE0-D3(BJ)": 10.41, "r²SCAN-D4": 10.49, "B2GP-PLYP-D3(BJ)": 10.49, "CCSD(T)": 10.67}, "agreement": "They agree on its sign, and span 0.26 eV (2% of ωB97M-V's).", "of_which_eV": {"zero-point": -0.18, "spin–orbit": 0.0}, "dissociation_energy_of_ZnH(iPr)⁺_into_these_in_ωB97M-V_eV": 2.15}, {"dissociative ionisation": "e⁻ + ZnH(iPr) → ZnH + iPr⁺ + 2 e⁻", "eV": {"ωB97M-V": 9.88, "PBE0-D3(BJ)": 9.86, "r²SCAN-D4": 9.81, "B2GP-PLYP-D3(BJ)": 9.96, "CCSD(T)": 10.27}, "agreement": "They agree on its sign, and span 0.46 eV (5% of ωB97M-V's).", "of_which_eV": {"zero-point": -0.19, "spin–orbit": 0.0}, "dissociation_energy_of_ZnH(iPr)⁺_into_these_in_ωB97M-V_eV": 1.58}, {"dissociative attachment": "e⁻ + ZnH(iPr) → ZnH⁻ + iPr", "eV": {"ωB97M-V": 1.81, "PBE0-D3(BJ)": 1.72, "r²SCAN-D4": 1.65, "B2GP-PLYP-D3(BJ)": 1.9, "CCSD(T)": 2.0}, "agreement": "They agree on its sign, and span 0.35 eV (19% of ωB97M-V's).", "of_which_eV": {"zero-point": -0.24, "spin–orbit": 0.0}}, {"dissociative attachment": "e⁻ + ZnH(iPr) → ZnH + iPr⁻", "eV": {"ωB97M-V": 2.93, "PBE0-D3(BJ)": 2.89, "r²SCAN-D4": 2.81, "B2GP-PLYP-D3(BJ)": 2.97, "CCSD(T)": 3.08}, "agreement": "They agree on its sign, and span 0.27 eV (9% of ωB97M-V's).", "of_which_eV": {"zero-point": -0.25, "spin–orbit": 0.0}}, {"ion pair": "e⁻ + ZnH(iPr) → ZnH⁻ + iPr⁺ + e⁻", "eV": {"ωB97M-V": 9.06, "PBE0-D3(BJ)": 9.09, "r²SCAN-D4": 9.07, "B2GP-PLYP-D3(BJ)": 9.24, "CCSD(T)": 9.42}, "agreement": "They agree on its sign, and span 0.36 eV (4% of ωB97M-V's).", "of_which_eV": {"zero-point": -0.22, "spin–orbit": 0.0}}]}], "notes": ["In ωB97M-V the lowest dissociative ionisation here is e⁻ + ZnH(iPr) → ZnH + iPr⁺ + 2 e⁻, at 9.88 eV. Another is lower in PBE0-D3(BJ), B2GP-PLYP-D3(BJ) and CCSD(T).", "In ωB97M-V the lowest dissociative attachment here is e⁻ + ZnH(iPr) → ZnH⁻ + iPr, at 1.81 eV. It's the lowest in the other methods too."]}, "structures": [{"species": "ZnH(iPr)", "spin": "singlet", "in_ωB97X-D3(BJ)": {"parts": [{"part": "Zn", "count": 1, "Hirshfeld_charge_e": 0.43}, {"part": "H", "count": 1, "distances_Å": {"Zn–H": 1.546}, "Hirshfeld_charge_e": -0.18}, {"part": "iPr", "count": 1, "distances_Å": {"Zn–C": 1.961}, "Hirshfeld_charge_e": -0.25}], "angles_degrees": {"C–Zn–H": [180]}, "zero_point_energy_eV": 2.706, "atoms_Å": "Zn 0.000 0.000 0.000; H -0.081 0.527 -1.451; C 0.555 0.422 2.823; C 0.107 -0.668 1.840; C 1.017 -1.899 1.953; H 0.584 0.039 3.851; H -0.114 1.288 2.816; H 1.562 0.784 2.590; H -0.908 -0.977 2.123; H 0.685 -2.722 1.312; H 2.049 -1.663 1.672; H 1.046 -2.276 2.983"}}, {"species": "ZnH(iPr)⁺", "spin": "doublet", "⟨S²⟩_in_ωB97M-V": 0.76, "starts_relaxed": {"by the learned potential": 18, "by DFT": 2}, "in_ωB97X-D3(BJ)": {"parts": [{"part": "Zn", "count": 1, "Hirshfeld_charge_e": 0.64, "Hirshfeld_spin": 0.16}, {"part": "H", "count": 1, "distances_Å": {"Zn–H": 1.523}, "Hirshfeld_charge_e": -0.05, "Hirshfeld_spin": 0.09}, {"part": "iPr", "count": 1, "distances_Å": {"Zn–C": 2.148}, "Hirshfeld_charge_e": 0.41, "Hirshfeld_spin": 0.75}], "angles_degrees": {"C–Zn–H": [179]}, "zero_point_energy_eV": 2.629, "atoms_Å": "Zn 0.000 0.000 0.000; H -0.027 0.529 -1.428; C 0.538 0.488 2.746; C 0.092 -0.736 2.016; C 1.016 -1.899 1.856; H 0.533 0.237 3.821; H -0.142 1.336 2.637; H 1.562 0.784 2.504; H -0.976 -0.973 2.078; H 0.656 -2.650 1.149; H 2.040 -1.603 1.614; H 1.061 -2.407 2.835"}}], "notes_on_the_results": {"doubts": ["ωB97M-V is 0.39 eV from CCSD(T) for e⁻ + ZnH(iPr) → ZnH + iPr⁺ + 2 e⁻ (and over 0.35 eV for 1 more threshold), so the main value is unsure."]}, "run_times": ["ωB97X-D3(BJ) relaxations of a neutral species, with its vibrations, and its single points in four functionals and with spin–orbit coupling, and its ions at that structure, its Hartree–Fock orbitals and its dipole in small fields, in PySCF, 5 runs (1 to 12 atoms): 6 to 1,351 s each on 4 vCPUs (AMD EPYC).", "CCSD(T) in a quadruple-zeta basis, in PySCF, 9 runs (11 to 12 atoms): 136 to 858 s each on 16 vCPUs (AMD EPYC, Intel Xeon).", "search over the ions' shapes, conformers and spins, with the learned potential OrbMol-v2, 3 runs (10 to 12 atoms): 21 to 55 s each on 4 vCPUs (AMD EPYC, Intel Xeon).", "ωB97X-D3(BJ) relaxations of a cation, with its vibrations, and its single points in four functionals and with spin–orbit coupling, in PySCF, 5 runs (1 to 12 atoms): 4 to 791 s each on 4 vCPUs (AMD EPYC).", "ωB97X-D3(BJ) relaxations of an anion, in PySCF (12 atoms): 964 s on 4 vCPUs (AMD EPYC).", "ωB97X-D3(BJ) relaxations of an anion, with its vibrations, and its single points in four functionals and with spin–orbit coupling, in PySCF, 4 runs (1 to 11 atoms): 4 to 745 s each on 4 vCPUs (AMD EPYC).", "CCSD(T) in a quadruple-zeta basis, in PySCF, 6 runs (1 to 10 atoms): 4 to 134 s each on 4 vCPUs (AMD EPYC).", "CCSD(T) in a quadruple-zeta basis, in PySCF, 3 runs (2 atoms): 9 to 36 s each on 8 vCPUs (AMD EPYC)."]}